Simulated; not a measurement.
{"formula": "Na2SnGeCl6", "space_group": "R3", "property": "Bader charges", "method": {"name": "r²SCAN+rVV10, with Bader's analysis of the density", "program": "our DFT code", "known_error": "In our tests on over 100 crystals, our DFT code's and VASP's mean charges of an element differed by 0.01 e in the median, and by about 0.3 e at most, in perchlorates, where our DFT code's match a calculation with all the electrons."}, "notes": ["A Bader charge is not an oxidation state: in a salt it's usually smaller, and in an alloy it also counts how the atoms share the space.", "Our own script averages the atoms' charges, and gives any maximum of the density on a bond between two like atoms of a non-metal or metalloid to those atoms.", "The values leave out spin–orbit coupling.", "The remaining notes are on the crystal's structure and ground state.", "The gap of a halide in r²SCAN+rVV10 is typically 25 to 35% too narrow, by our tests."], "values": {"mean_charges_e": {"Na": 0.88, "Sn": 1.31, "Ge": 1.18, "Cl": -0.71}, "mean_basin_volumes_Å3": {"Na": 9.2, "Sn": 26.4, "Ge": 20.6, "Cl": 34.5}}, "structure": {"cell": {"a": 7.209, "c": 18.879}, "sites": [["Na", "3a", 0, 0, 0], ["Na", "3a", 0, 0, 0.4902], ["Sn", "3a", 0, 0, 0.1873], ["Ge", "3a", 0, 0, 0.6745], ["Cl", "9b", 0.0216, 0.293, 0.1026], ["Cl", "9b", 0.0497, 0.7563, 0.6007]], "relaxed_in": "r²SCAN+rVV10", "starting_structure": "a calculated one from the Alexandria database"}, "ground_state": {"method": "r²SCAN+rVV10", "program": "our DFT code", "energy_above_hull_meV_per_atom": 31, "magnetic_order": "none"}, "notes_on_the_results": {"notes": ["The basins leave out 4% of the cell, where the density is under 0.001 electrons per bohr³."]}, "run_times": {"this_property": ["Our DFT code, r²SCAN+rVV10 single point with Bader charges (10 atoms, 5×5×5 k-mesh): 53 s on 4 vCPUs (Intel Xeon)."]}}